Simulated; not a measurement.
{"material": "amorphous Si₃N₄", "defect": "Lu in place of Si", "method": "These results are calculated by density functional theory, in the hybrid HSE06 unless a key names another functional. The film is modelled by 6 periodic cells, with no surface, which were chosen from 32 for a low energy, a wide gap and few dangling bonds. First learned NEP potentials quenched them from the melt at about 20 K/ps and a chosen density, with springs against gas molecules, and the learned PET-MAD-S 1.6 annealed those. r²SCAN then aged each by keeping whichever of over 100 local disturbances lowered it, and r²SCAN+rVV10 relaxed it to zero stress. Plain r²SCAN then relaxed its atoms once more. Each site is a random Si atom of a cell. The film only relaxes about the defect, and isn't melted or annealed with it, so an impurity that was there during growth may be bonded otherwise. Our plane-wave PAW DFT code relaxed each charge at fixed volume and spin, first in r²SCAN (500 eV) from distorted starts and from the neighbouring charges' structures, and then in HSE06 (450 eV) from the best of those, at Γ. Spin–orbit coupling and zero-point motion are left out. Charged cells have Kumagai and Oba's correction, and vertical levels that of Gake et al., both in our own code, with the film's dielectric constants from perturbation theory in r²SCAN, at Γ in one to three of its cells.", "known_error": "In our tests, mostly on vacancies, H and main-group guests in oxides and nitrides, a site's thermodynamic level in HSE06 moved by 0.05 eV in VASP at the same structures (root mean square), by 0.2 in a cell four times as large, and by 0.2 with 60% more starts, which moved a mean of six sites by 0.1. Most hardly moved, and a few by 1 eV or more. Those starts moved HSE06's vertical levels by 0.4 eV, and formation energies in both HSE06 and r²SCAN by 0.2, apart from two sites in Si₃N₄. Where we compared them, HSE06's gaps of such cells lay from about 1.5 eV under measured ones (SiO₂ and AlN) to about 1 over (Nb₂O₅), so whether a level near an edge is in a real film's gap isn't settled.", "check_against_measurements": "We found no measured level of an identified defect in an amorphous nitride. In HSE06, eleven vertical levels in amorphous oxides were 0.9 eV from measured absorption, photoemission and detrapping energies (root mean square), which misses our bar of 0.6, though an absorption also has the attraction that these leave out. The error in a change was 1.2 eV, against 2.1 for predicting none. HSE06's thermodynamic levels in two silicate glasses failed against redox potentials in melts: under 80% of pairs were in order, and changes were worse than predicting none. A melt compensates each charge and these cells don't, and the errors follow the defect's charge, by about 1 eV for each unit.", "definitions": "A level is the Fermi level at which two relaxed charges are equal in energy, whatever barrier lies between them. A vertical level keeps the atoms of its first charge, and has no attraction between electron and hole. Each method's edges are its own highest filled and lowest empty levels of the same cell with nothing added. They can be tail states, and they and the film's own traps can lie on the miscoordinated atoms that a fast quench leaves. U is the level at which a charge gains an electron less that at which it loses one. It is given only at sites where every carrier is on or beside the defect, and the spin on the Lu changes in both steps with no bond between anions made or broken, so its mean needn't be the difference of the mean levels. A carrier counts as spread if under about half of it lies in a sphere of 15 atoms' volume. So small a cell can't hold a shallow, hydrogen-like state. A state with no unpaired electron is spin-restricted. Each method has its own state of each charge, which is the lowest that it found, except that one with a spread carrier has to be 0.7 eV lower to count, and one with a carrier trapped elsewhere 0.5 eV. Charges that weren't tried can be lower, as the film itself can trap further carriers. A bond is any contact within 0.45 Å of the covalent radii's sum that no third atom bridges at over 80°. Formation energies have the Fermi level at the method's own valence edge, and exchange atoms with hcp Lu and Si. They leave out what the glass itself gained, where undoing the defect shows a gain. If the Lu held all the change, its formal valence would be the charge plus 4. An atom's spin or share is that in its Voronoi cell.", "charges_tried": ["0", "−1"], "site": "1 of 6", "place_angstrom": [0.72, 9.53, 2.73], "bonds_of_the_Si_that_was_there_in_r2scan": "N at 1.71, N at 1.72, N at 1.76, N at 1.79 Å", "the_host_cells_atoms_by_number_of_bonds_in_r2scan": {"N": {"2": 2, "3": 59, "4": 3}, "Si": {"4": 47, "5": 1}}, "structure_before_relaxing_made_from_the_r2scan_host": {"lattice_angstrom": [[10.575, -0.064, 0.261], [-0.064, 10.598, 0.263], [0.263, 0.264, 11.013]], "positions_angstrom": {"N1": [5.86, 10.84, 11.1], "N2": [1.04, 10.21, 10.11], "N3": [1.37, 6.85, 0.72], "N4": [6.43, 2.37, 1.78], "N5": [6.8, 9.66, 8.43], "N6": [8.39, 6.2, 10.45], "N7": [9.11, 1.7, 3.11], "N8": [3.41, 5.21, 10.64], "N9": [2.42, 2.71, 6.55], "N10": [6.67, 8.37, 11.04], "N11": [2.14, 8.82, 8.37], "N12": [4.31, 4.57, 7.54], "N13": [10.57, 7.93, 3.21], "N14": [2.46, 6.14, 8.75], "N15": [5.8, 4.85, 0.33], "N16": [7.61, 4.13, 3.67], "N17": [10.26, 10.36, 1.89], "N18": [6.0, 1.8, 7.98], "N19": [4.03, 0.7, 6.29], "N20": [7.78, 2.88, 6.27], "N21": [1.61, 2.52, 3.01], "N22": [7.38, 2.46, 10.07], "N23": [0.66, 5.0, 5.82], "N24": [8.38, 9.47, 3.97], "N25": [6.26, 0.21, 5.34], "N26": [8.85, 6.24, 7.53], "N27": [10.48, 2.3, 5.57], "N28": [8.78, 1.52, 8.12], "N29": [8.35, 6.68, 4.36], "N30": [3.2, 0.76, 8.81], "N31": [2.04, 1.33, 0.42], "N32": [7.31, 10.53, 1.84], "N33": [10.16, 8.44, 5.83], "N34": [1.06, 0.19, 6.83], "N35": [1.49, 5.61, 3.24], "N36": [4.04, 6.52, 1.69], "N37": [0.43, 5.0, 10.42], "N38": [5.37, 7.15, 4.33], "N39": [10.44, 2.09, 10.45], "N40": [3.53, 3.65, 1.97], "N41": [6.86, 6.54, 2.11], "N42": [10.54, 3.8, 8.13], "N43": [7.3, 8.27, 6.18], "N44": [0.49, 6.99, 7.58], "N45": [6.46, 5.39, 5.93], "N46": [9.54, 5.72, 2.01], "N47": [3.12, 4.54, 4.73], "N48": [3.68, 8.89, 10.78], "N49": [2.29, 3.32, 9.22], "N50": [8.63, 10.54, 10.34], "N51": [7.07, 4.43, 8.45], "N52": [9.64, 9.11, 8.41], "N53": [4.94, 8.86, 2.1], "N54": [4.69, 2.59, 10.42], "N55": [8.99, 0.14, 5.95], "N56": [4.15, 0.78, 2.23], "N57": [5.3, 2.98, 5.49], "N58": [2.66, 7.0, 5.89], "N59": [3.76, 9.32, 4.57], "N60": [6.28, 6.78, 8.38], "N61": [2.3, 9.06, 2.24], "N62": [4.75, 8.52, 6.75], "N63": [8.3, 3.71, 0.99], "N64": [0.56, 10.64, 4.13], "Si65": [5.8, 1.62, 9.67], "Si66": [7.63, 9.87, 5.49], "Si67": [2.42, 4.09, 3.21], "Si68": [3.72, 9.75, 2.94], "Si69": [4.95, 8.96, 0.35], "Si70": [2.12, 7.3, 7.59], "Si71": [2.7, 9.78, 9.67], "Si72": [0.77, 0.85, 11.01], "Si73": [4.17, 4.9, 0.93], "Si74": [7.39, 2.81, 8.03], "Si75": [10.58, 10.13, 5.98], "Si76": [6.89, 6.89, 5.23], "Si77": [8.92, 1.62, 9.87], "Si78": [9.34, 8.07, 4.35], "Si79": [0.84, 3.38, 6.35], "Si80": [9.26, 5.02, 0.46], "Si81": [5.87, 5.29, 7.54], "Si82": [10.4, 5.42, 7.49], "Si83": [5.35, 7.23, 2.63], "Si84": [7.79, 5.95, 8.82], "Si85": [7.97, 2.89, 2.5], "Si86": [0.63, 3.56, 9.45], "Si87": [6.81, 3.87, 5.22], "Si88": [6.26, 8.34, 7.6], "Si89": [1.91, 5.74, 4.95], "Si90": [9.7, 7.76, 7.34], "Si91": [5.56, 1.5, 6.33], "Si92": [8.32, 10.19, 8.65], "Si93": [6.71, 3.36, 0.37], "Si94": [8.81, 0.06, 2.5], "Si95": [3.34, 4.7, 8.97], "Si96": [7.46, 9.94, 11.36], "Si97": [8.1, 5.7, 3.0], "Si98": [3.16, 2.06, 9.98], "Si99": [0.45, 6.52, 2.19], "Si100": [6.74, 6.39, 0.4], "Si101": [1.89, 6.0, 10.43], "Si102": [9.05, 1.78, 6.37], "Si103": [2.88, 2.01, 1.82], "Si104": [3.81, 3.69, 6.05], "Si105": [0.2, 1.76, 3.68], "Si106": [4.66, 10.0, 5.84], "Si107": [2.61, 1.06, 7.12], "Si108": [0.65, 9.73, 8.48], "Si109": [2.79, 7.73, 1.17], "Si110": [4.08, 7.78, 5.33], "Si111": [5.81, 0.81, 1.54], "Lu112": [0.72, 9.53, 2.73]}}, "gap_in_hse06_ev": 4.44, "gap_in_r2scan_ev": 3.48, "levels": [{"charges": "0/−1", "above_valence_edge_in_hse06_ev": 0.68, "below_conduction_edge_in_hse06_ev": 3.76, "above_valence_edge_in_r2scan_ev": 0.14, "notes_on_hse06": ["Here a carrier lies mainly on the film's atoms beyond the defect's first neighbours at charge 0, in a trap that the film has anyway or that the defect made."]}], "states_in_hse06": [{"charge": "0", "unpaired_electrons": 1, "carriers": "some trapped elsewhere in the film", "lowest_of_the_charges_tried_at_fermi_levels": "below 0.68 eV", "formation_energy_in_r2scan_ev": 2.0, "bonds_of_the_added_Lu": "N at 2.13, N at 2.15, N at 2.15, N at 2.36, N at 2.40, N at 2.61 Å", "atoms_with_most_spin": [{"atom": "N17", "spin": 0.78, "from_the_added_atom_angstrom": 3.7, "bonds": "Si at 1.70, Si at 1.70 Å"}, {"atom": "N7", "spin": 0.12, "from_the_added_atom_angstrom": 4.7, "bonds": "Si at 1.77, Si at 1.78, Si at 1.89 Å"}], "other_minima": [{"uncorrected_energy_over_this_in_hse06_ev": 0.08, "unpaired_electrons": 1}, {"uncorrected_energy_over_this_in_hse06_ev": 0.49, "unpaired_electrons": 1}, {"uncorrected_energy_over_this_in_hse06_ev": 0.67, "unpaired_electrons": 1, "carriers": "on or beside the defect"}], "unpaired_electrons_tried_in_either_method": [1], "starts": {"HSE06": 4, "r²SCAN": 9}, "largest_force_ev_per_angstrom": 0.014, "relaxed_positions_of_atoms_that_moved_over_0.15_angstrom": {"N17": [10.14, 10.54, 1.85], "N34": [0.97, 0.28, 7.0], "N53": [5.13, 8.85, 2.08], "N55": [8.84, 0.18, 6.1], "N58": [2.58, 7.11, 5.77], "N61": [2.49, 8.83, 2.31], "N64": [0.55, 10.79, 4.43], "Si68": [3.85, 9.67, 2.84], "Si75": [10.44, 10.28, 6.17], "Lu112": [1.5, 8.88, 4.19]}}, {"charge": "−1", "unpaired_electrons": 0, "lowest_of_the_charges_tried_at_fermi_levels": "above 0.68 eV", "formation_energy_in_r2scan_ev": 2.14, "correction_included_in_hse06_ev": -0.03, "bonds_of_the_added_Lu": "N at 2.05, N at 2.06, N at 2.11, N at 2.13 Å", "other_minima": [{"uncorrected_energy_over_this_in_hse06_ev": 0.38, "unpaired_electrons": 0}], "unpaired_electrons_tried_in_either_method": [0], "starts": {"HSE06": 2, "r²SCAN": 6}, "largest_force_ev_per_angstrom": 0.011, "relaxed_positions_of_atoms_that_moved_over_0.15_angstrom": {"N13": [10.52, 7.75, 3.24], "N17": [10.01, 10.54, 1.73], "N27": [10.37, 2.46, 5.62], "N36": [4.16, 6.43, 1.62], "N53": [5.17, 8.83, 2.08], "N55": [8.9, 0.15, 6.14], "N61": [2.62, 8.7, 2.29], "N64": [0.52, 10.89, 4.41], "Si68": [3.88, 9.61, 2.9], "Si75": [10.52, 10.2, 6.1], "Si105": [0.14, 1.86, 3.78], "Si109": [2.89, 7.56, 1.12], "Lu112": [0.86, 9.65, 2.73]}}]}